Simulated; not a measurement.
{"formula": "NaPbClF2", "space_group": "Cmcm", "property": "band gap", "method": {"name": "HSE06, without phonons or spin–orbit coupling, but for the values that name the coupling", "program": "dft", "known_error": "In our tests on ten halides of Tl or Pb, HSE06 without spin–orbit coupling missed the measured gap by 0.3 eV on average, either way."}, "notes": ["HSE06's band edges were sought on its k-mesh, at points where the ground state's bands lie at or near their edges, and where its own levels pointed to a narrower gap. So a place that symmetry doesn't fix is usually taken from those bands, and is only rough.", "The change that spin–orbit coupling makes to the gap is from HSE06 made self-consistent with it.", "In our tests on five halides of Tl or Pb, HSE06's gap with the coupling was 0.4 to 1.0 eV narrower than the measured one.", "Coordinates of k are in the reciprocal axes of the conventional cell."], "values": {"band_gap_eV": 5.31, "gap_type": "indirect", "valence_top_at": "near k = (0.56, 0, 0)", "conduction_bottom_at": "zone-boundary point k = (0, 1, 0)", "least_direct_gap_eV": 5.68, "least_direct_gap_at": "near k = (0.4, 0.02, 0.01)", "band_gap_with_spin_orbit_eV": 4.86, "least_direct_gap_with_spin_orbit_eV": 5.24}, "structure": {"cell": {"a": 5.637, "b": 12.105, "c": 5.553}, "sites": [["Na", "4c", 0, 0.0838, 0.25], ["Pb", "4c", 0, 0.3858, 0.25], ["Cl", "4c", 0, 0.7561, 0.25], ["F", "8e", 0.26, 0, 0]], "relaxed_in": "r²SCAN", "starting_structure": "a calculated one from the Open Quantum Materials Database"}, "ground_state": {"method": "r²SCAN", "program": "dft", "energy_above_hull_meV_per_atom": 25, "band_gap_eV": 4.67, "band_gap_with_spin_orbit_eV": 4.19, "magnetic_order": "none"}, "run_times": {"this_property": ["HSE06 single point with band energies, 2 runs (10 atoms): 15 s (36 k-points, bands at 6 k-points) and 15 s (3×3×3 k-mesh, bands at 4 k-points) on 16 vCPUs (Intel Xeon).", "HSE06+SOC single point with band energies (10 atoms, 3×3×3 k-mesh, bands at 4 k-points): 2.1 min on 16 vCPUs (Intel Xeon).", "Together these used 42 vCPU-minutes."]}}